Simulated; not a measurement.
{"formula": "CuMgTi(PO4)3", "space_group": "R3c", "property": "magnetic ground state among collinear orders", "method": {"name": "r²SCAN", "program": "dft", "known_error": "On insulators without a U in our tests, it told rightly whether a magnet has a net moment or is an antiferromagnet in 124 of 135, missed measured ordered moments by 0.4 μB on average, and gave an order to 9 of 22 that really have none. Its competing phases and elements may have used any of our builds. Put on one zero, their energies agreed within 0.13 meV per atom in nine of ten, but about one magnetic run in fifty ended in another state."}, "notes": ["The moments are spins alone, and a site's is that within a sphere whose radius is about 0.4 of its atom's shortest bond.", "A label such as O1 counts that element's sites, in the structure's order."], "caution": "Some of these results are doubtful; see the notes after them.", "values": {"magnetic_order": "antiferromagnetic", "kind_of_order_is_decided_in_this_method": true, "net_moment_μB_per_formula_unit": 0.0, "site_moments_μB": {"Cu": [1.08, -1.08], "O1": [0.06, -0.06], "O2": [0.1, -0.1]}, "list_of_orders": [{"order": "the ground state's order (spins opposed in all of the Cu–Cu pairs at 5.97 Å)", "energy_meV_per_magnetic_atom": -35}, {"order": "spins opposed in 2/3 of the Cu–Cu pairs at 5.97 Å", "energy_meV_per_magnetic_atom": -23}, {"order": "spins opposed in half of the Cu–Cu pairs at 5.97 Å", "energy_meV_per_magnetic_atom": -17.7}, {"order": "spins opposed in 1/3 of the Cu–Cu pairs at 5.97 Å", "energy_meV_per_magnetic_atom": -11.4}, {"order": "parallel spins", "energy_meV_per_magnetic_atom": 0}]}, "structure": {"cell": {"a": 8.506, "c": 20.33}, "sites": [["Cu", "6a", 0, 0, 0.0016], ["Mg", "6a", 0, 0, 0.1414], ["Ti", "6a", 0, 0, 0.2873], ["P", "18b", -0.0014, 0.2933, 0.3953], ["O", "18b", 0.003, 0.2004, 0.4578], ["O", "18b", 0.0175, 0.1816, 0.0687], ["O", "18b", 0.148, 0.4754, 0.0004], ["O", "18b", 0.1693, 0.4829, 0.3854]], "relaxed_in": "r²SCAN", "starting_structure": "a calculated one from the Materials Project"}, "ground_state": {"method": "r²SCAN", "program": "dft", "energy_above_hull_meV_per_atom": 53}, "notes_on_the_results": {"notes": ["By their coarse meshes of k-points, the list's energies can be several meV off.", "Spins are opposed in all of the Cu–Cu pairs at 5.97 Å and in none at 8.37 Å. The spins form alternating (101) layers, 3.5 Å apart.", "This is the lowest state found from six collinear starts. The list's distances and energies, per Cu, are from rougher runs with fewer k-points, on the structure relaxed from parallel spins. With the two compared states relaxed and with the full k-points, this state lies 45 meV per Cu below parallel spins. The list leaves out the state without moments, which lies at +601.", "Without a U, the gap in r²SCAN of a compound with moments on an open d shell can be several times too narrow."]}}